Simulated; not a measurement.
{"formula": "Be2C", "space_group": "Fm-3m", "property": "point defect", "of": {"defect": "Be vacancy"}, "method": {"name": "r²SCAN supercell at one k-point, searched from several starting structures in PBEsol, corrected for its size, and set against HSE06's band edges", "program": "VASP 6.6.1, with our DFT code for the band edges and the permittivity, and pydefect 0.10.1 for the correction"}, "notes": ["Aligned by the mean electrostatic potential, HSE06's valence-band top lies 0.45 eV below r²SCAN's, and its conduction-band bottom 0.06 eV below r²SCAN's, whose gap is 1.52 eV with the supercell's settings. Unless it is said below, a deep level stays put while those edges move, so its depth changes by that edge's shift.", "At a charge of 0 or above, the vacancy's holes can bond the anions around it in many ways. So further starting structures brought those anions together, or moved one towards the empty site. The most promising new structures, if any, were also relaxed in r²SCAN, and count where it finds them clearly lower. A still lower one isn't ruled out.", "The remaining notes are on the crystal's structure and ground state.", "The gap in r²SCAN is typically 20 to 30% too narrow, by our tests."], "caution": "Some of these results are doubtful; see the notes after them.", "values": {"host_band_gap_eV": 1.91, "stable_charges": [0, -1, -2], "transition_levels": [{"charges": "0/-1", "above_valence_band_eV": 0.05, "below_conduction_band_eV": 1.86, "kind": "shallow acceptor"}, {"charges": "-1/-2", "above_valence_band_eV": 0.19, "below_conduction_band_eV": 1.72, "kind": "shallow acceptor"}], "formation_energy_with_fermi_level_at_valence_band_top_eV": {"0": 2.47, "-1": 2.52, "-2": 2.71}, "formation_energy_with_fermi_level_in_mid_gap_eV": 0.8, "growth_for_these_energies": {"favours_the_defect": "most", "chemical_potentials_from_elements_at_0_K_eV": {"Be": -0.43}, "in_equilibrium_with": ["elemental C"]}, "opposite_growth": {"chemical_potentials_from_elements_at_0_K_eV": {"Be": 0.0}, "in_equilibrium_with": ["elemental Be"], "adds_to_formation_energy_eV": 0.43}}, "structure": {"cell": {"a": 4.321}, "sites": [["Be", "8c", 0.25, 0.25, 0.25], ["C", "4a", 0, 0, 0]], "relaxed_in": "r²SCAN", "starting_structure": "a measured one from the Crystallography Open Database"}, "ground_state": {"method": "r²SCAN", "program": "our DFT code", "energy_above_hull_meV_per_atom": 0, "magnetic_order": "none"}, "notes_on_the_results": {"notes": ["Charges from +4 to −2 were calculated, in a supercell of 108 atoms whose images lie 9.7 Å apart. There, at one mean-value k-point, away from Γ, VASP relaxed 18 defect structures with PBEsol, and then, with r²SCAN, the best at each charge that the defect held. A relaxation stops, often at its first step in the second functional, once it is predicted to gain under 4 meV more in the first or 8 meV in the second, and that gain is counted. One that runs out of steps may have up to 50 meV left. The size correction (after Kumagai and Oba) uses a static permittivity of 14.5.", "The level (0/−1) is shallow: no deeper state of its hole was found by a search that began in PBEsol, and a hydrogen-like model with a calculated band mass of 0.74 free-electron masses binds it by roughly 0.048 eV. The level (−1/−2) is shallow: no deeper state of its hole was found by a search that began in PBEsol, and a hydrogen-like model with a calculated band mass of 0.74 free-electron masses binds it by roughly 0.19 eV.", "At a charge of −2, its 4 nearest C (at first 1.87 Å away) move about 0.1 Å outwards, and its 6 nearest Be (at first 2.16 Å away) move about 0.2 Å inwards.", "With the Fermi level at the valence-band top, the formation energy is 5.80 eV at a charge of +4, 6.05 eV at +3, 6.57 eV at +2 and 7.88 eV at +1. By these runs those charges are never stable, and in a larger cell the defect may not keep them.", "With the Fermi level less than 0.56 eV below the conduction-band bottom its energy is below zero, so it would form until it had pushed the Fermi level back."], "on_the_method": {"known_error": "This sort of defect wasn't checked systematically, but donors' levels deeper than 0.1 eV were 0.4 eV from measured ones on average, and anion vacancies' 0.6 eV; formation energies were 0.5 eV off for Schottky and Frenkel pairs, nearly all in halides, and a like calculation of neutral oxygen vacancies was 0.8 eV off."}}, "run_times": {"this_property": ["Our DFT code, r²SCAN single point (3 atoms, 432 k-points): 4 s on 4 vCPUs (AMD EPYC).", "Our DFT code, HSE06 single point with band energies (3 atoms, 432 k-points, bands at 1 k-point): 5 s on 16 vCPUs (AMD EPYC).", "Our DFT code, r²SCAN single point with band energies (3 atoms, 10×10×10 k-mesh, bands at 4 k-points): 4 s on 4 vCPUs (AMD EPYC).", "Our DFT code, r²SCAN DFPT Γ-point phonons, permittivity and Born charges with their ground state (3 atoms, 432 k-points, further k-points of its own for the field's response): 6 s on 4 vCPUs (AMD EPYC).", "pydefect, finite-size charge corrections, 18 runs: 2 s each on 4 vCPUs, summing to 36 s.", "Its runs, timed or not, include those on the perfect crystal, and any on an element, but not those behind its hull of competing phases."]}}